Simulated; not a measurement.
{"formula": "Nd2(C2O4)(HPO3)2·4H2O", "space_group": "P-1", "property": "effective masses", "method": {"name": "r²SCAN without spin–orbit coupling or phonons, as the bare bands' conductivity masses, averaged over each edge's carriers at 300 K", "program": "Our DFT code and BoltzTraP2 26.3.1"}, "notes": ["A carrier's mass is the harmonic mean over directions.", "The distance to the next band is the least at one k-point, among the states within 0.1 eV of the edge.", "A density-of-states mass gives the effective density of states at 300 K, and can lie under the conductivity mass where a band isn't parabolic.", "Real 4f levels, which are left out, can lie within the gap, and then take the place of a band edge.", "Values are capped at 50 mₑ. A heavier mass is only rough, and the interpolation's noise can make it far too light.", "Coordinates of k are in the reciprocal axes of the conventional cell.", "The remaining notes are on the crystal's structure and ground state.", "Nd is calculated as trivalent, with its 4f electrons held in the core, so their moment and levels are left out. Its PAW file is pslibrary's, regenerated with an added f projector that was set by agreement with VASP.", "The gap in r²SCAN is usually too narrow, but the 4f levels that are left out, above all Pr's and Tb's, can really lie inside a wide gap, and make the real one narrower still."], "caution": "Some of these results are doubtful; see the notes after them.", "values": {"electron_mass_mₑ": 19, "electron_masses_by_direction_mₑ": {"along [011]": 8.1, "at 3° from the normal to the bc plane": 35, "at 5° from [01−1]": "over 50"}, "electron_density_of_states_mass_mₑ": 15, "effective_density_of_conduction_states_at_300_K_per_cm3": 1.5e+21, "conduction_bottom_at": "zone-boundary point k = (0, 0.5, −0.5)", "distance_to_the_next_conduction_band_eV": 2.09, "hole_mass_mₑ": 18, "hole_masses_by_direction_mₑ": {"at 4° from c": 6.8, "at 6° from the normal to the ac plane": "over 50", "at 2° from the normal to the bc plane": "over 50"}, "hole_density_of_states_mass_mₑ": 17, "effective_density_of_valence_states_at_300_K_per_cm3": 1.8e+21, "valence_top_at": "zone-boundary point k = (0.5, 0, 0)", "distance_to_the_next_valence_band_eV": 0.05}, "structure": {"cell": {"a": 6.652, "b": 7.042, "c": 7.626, "alpha": 110.03, "beta": 94.66, "gamma": 90.2}, "sites": [["Nd", "2i", 0.1308, 0.2245, 0.4358], ["H", "2i", 0.1745, 0.5182, 0.8327], ["H", "2i", 0.2862, 0.332, 0.8677], ["H", "2i", 0.386, 0.7137, 0.3024], ["H", "2i", 0.5565, 0.16, 0.9382], ["H", "2i", 0.5316, 0.7623, 0.87], ["C", "2i", 0.0676, 0.9115, 0.0011], ["P", "2i", 0.3282, 0.7476, 0.4824], ["O", "2i", 0.0606, 0.7609, 0.8528], ["O", "2i", 0.1743, 0.9316, 0.1495], ["O", "2i", 0.1811, 0.5742, 0.4705], ["O", "2i", 0.2016, 0.9389, 0.5384], ["O", "2i", 0.2054, 0.3759, 0.7755], ["O", "2i", 0.4384, 0.221, 0.9987], ["O", "2i", 0.4811, 0.2357, 0.3895]], "relaxed_in": "r²SCAN", "starting_structure": "a measured one from the Crystallography Open Database"}, "ground_state": {"method": "r²SCAN", "program": "our DFT code", "energy_above_hull_meV_per_atom": 114, "magnetic_order_without_4f_moments": "none"}, "notes_on_the_results": {"notes": ["Electrons, whose edge lies at the zone-boundary point k = (0, 0.5, −0.5): 8.06 mₑ along [011], 35.2 at 3° from the normal to the bc plane and 240 at 5° from [01−1], with a harmonic mean of 19.1. Their density-of-states mass, with all bands and valleys, is 15.0 mₑ. At the edge's own wavevector, the next band lies 2.14 eV higher. Among the states within 0.1 eV of the edge, that vertical distance falls to about 2.09 eV.", "Holes, whose edge lies at the zone-boundary point k = (0.5, 0, 0): 6.75 mₑ at 4° from c, 54 at 6° from the normal to the ac plane and 270 at 2° from the normal to the bc plane, with a harmonic mean of 17.6. Their density-of-states mass, with all bands and valleys, is 17.3 mₑ. At the edge's own wavevector, the next band lies 0.27 eV lower. Among the states within 0.1 eV of the edge, that vertical distance falls to about 0.05 eV.", "HSE06 puts the conduction bottom at Γ, so the electrons' masses may differ from these.", "HSE06 puts the valence top at Γ, so the holes' masses may differ from these."], "on_the_method": {"known_error": "We have no test on bands as narrow as its electrons' and holes', whose masses depend strongly on the functional, and whose real carriers often hop as small polarons."}}, "run_times": {"this_property": ["Our DFT code, r²SCAN single point with band energies, 5 runs (30 atoms, 36 k-points): from 8 s (bands at 1 k-point) to 25 s (bands at 320 k-points) on 16 vCPUs (AMD EPYC), summing to 92 s.", "BoltzTraP2, band interpolation and Boltzmann transport (30 atoms, 5 bands, 351 irreducible k-points): 4 s on 4 vCPUs (AMD EPYC).", "Together these used 25 vCPU-minutes."]}}